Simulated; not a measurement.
{"formula": "Na2PdCl4", "space_group": "P4/ncc", "property": "lattice thermal conductivity", "of": {"temperature_K": 300}, "method": {"name": "the phonons' Boltzmann equation with three-phonon, four-phonon and isotope scattering, and wave-like tunnelling between branches, on forces from r²SCAN", "program": "Our DFT code, phono3py 4.13 and FourPhonon 1.3, with our own scripts for the force constants", "known_error": "In our test of r²SCAN near 300 K on 7 crystals with such strongly damped phonons, it was typically a factor of 1.4 from the measured value, and mostly too low."}, "notes": ["The conductivity is a mean over directions, for the perfect lattice as it is at 0 K, whether or not that survives to this temperature.", "The force constants were fitted to the forces in 50 randomly displaced supercells, with Born charges found by perturbation theory in our DFT code with r²SCAN.", "The strongest bonds set the cubic forces' share, which says little of a loosely held atom.", "The carriers' medians are weighted by the heat that each mode carries, and that of the free path needn't be the product of the other two. These medians follow whichever modes still carry the heat, so more scattering can raise them.", "Branches are counted from the lowest at each wavevector.", "The phonons' mesh has 175 wavevectors, and a listed mode's share of the heat is that of all its equivalent wavevectors together. The modes nearest Γ also stand for the longer waves that the mesh misses, so their shares, and those of the lowest frequencies, depend on the mesh.", "Tunnelling between branches is in the conductivity, and is left out of the shares of the heat and of the medians.", "Wavevectors q are in the reciprocal axes of the conventional cell.", "The remaining notes are on the crystal's structure and ground state.", "In our tests on compounds of Rh, Ir, Pd, Pt or Au with oxygen or a halogen, the gap in r²SCAN was typically 30 to 50% narrower than HSE06's, which may itself be too wide."], "caution": "Some of these results are doubtful; see the notes after them.", "values": {"conductivity_W_per_m_K": 0.97, "conductivity_by_axis_W_per_m_K": {"a": 1.1, "b": 1.1, "c": 0.75}, "isotopically_pure_conductivity_W_per_m_K": 0.98, "conductivity_in_100_nm_grains_W_per_m_K": 0.83, "conductivity_by_axis_within_one_100_nm_grain_W_per_m_K": {"a": 0.92, "b": 0.92, "c": 0.65}, "frequency_below_which_heat_is_carried_in_100_nm_grains_cm-1": {"50%": 33, "90%": 103}, "percent_of_heat_by_the_lowest_three_branches_in_100_nm_grains": 65, "lattice_thermal_diffusivity_mm2_per_s": 0.61, "isochoric_heat_capacity_MJ_per_m3_K": 1.59, "heat_carriers": {"median_free_path_nm": 15, "median_speed_km_per_s": 1.6, "median_lifetime_ps": 8.1, "percent_of_heat_capacity_that_carries_half_the_heat": 0.82}, "frequency_below_which_heat_is_carried_cm-1": {"50%": 30, "90%": 92}, "percent_of_heat_by_frequency_cm-1": {"0 to 20": 23, "20 to 40": 47, "40 to 60": 13, "60 to 80": 5, "80 to 100": 3, "100 to 120": 2, "120 to 140": 2, "over 140": 4}, "percent_of_heat_by_branch": {"1": 21, "2": 28, "3": 23, "4": 2, "5": 2, "6": 1, "7 to 84": 23}, "modes_that_carry_the_most_heat": [{"branch": 3, "at": "q = (1/5, 0, 0)", "equivalent_wavevectors": 4, "frequency_cm-1": 22, "speed_km_per_s": 3.0, "lifetime_ps": 19, "percent_of_heat": 6.5}, {"branch": 2, "at": "q = (1/5, 0, 0)", "equivalent_wavevectors": 4, "frequency_cm-1": 17, "speed_km_per_s": 2.3, "lifetime_ps": 30, "percent_of_heat": 6.0}, {"branch": 2, "at": "q = (1/5, 0, 1/7)", "equivalent_wavevectors": 8, "frequency_cm-1": 19, "speed_km_per_s": 2.1, "lifetime_ps": 17, "percent_of_heat": 4.7}, {"branch": 3, "at": "q = (1/5, 0, 1/7)", "equivalent_wavevectors": 8, "frequency_cm-1": 29, "speed_km_per_s": 2.8, "lifetime_ps": 8.3, "percent_of_heat": 3.9}, {"branch": 1, "at": "q = (1/5, 0, 1/7)", "equivalent_wavevectors": 8, "frequency_cm-1": 16, "speed_km_per_s": 1.7, "lifetime_ps": 21, "percent_of_heat": 3.6}, {"branch": 3, "at": "q = (1/5, 1/5, 0)", "equivalent_wavevectors": 4, "frequency_cm-1": 35, "speed_km_per_s": 3.2, "lifetime_ps": 11, "percent_of_heat": 3.5}, {"branch": 3, "at": "q = (0, 0, 1/7)", "equivalent_wavevectors": 2, "frequency_cm-1": 20, "speed_km_per_s": 3.1, "lifetime_ps": 19, "percent_of_heat": 3.0}, {"branch": 3, "at": "q = (1/5, 1/5, 1/7)", "equivalent_wavevectors": 8, "frequency_cm-1": 38, "speed_km_per_s": 2.9, "lifetime_ps": 5.5, "percent_of_heat": 2.4}], "heat_capacity_weighted_anharmonic_linewidth_percent_of_frequency": 5.8, "cubic_forces_at_classical_thermal_displacements_percent_of_harmonic": 24, "four_phonon_percent_of_heat_carrying_phonons_scattering": 10, "tunnelling_percent_of_conductivity": 25}, "structure": {"origin_choice": 2, "cell": {"a": 9.597, "c": 7.437}, "sites": [["Na", "8f", 0.0571, 0.9429, 0.25], ["Pd", "4c", 0.25, 0.25, 0.0663], ["Cl", "16g", 0.0144, 0.1947, 0.0707]], "relaxed_in": "r²SCAN", "starting_structure": "a measured one from the Crystallography Open Database"}, "ground_state": {"method": "r²SCAN", "program": "our DFT code", "energy_above_hull_meV_per_atom": 0, "magnetic_order": "none"}, "notes_on_the_results": {"notes": ["The conductivity would be 9% higher without four-phonon scattering, and unchanged in the relaxation-time approximation.", "Our own correction for the longest sound waves, which phono3py's mesh samples poorly, gives 12% of the conductivity.", "The grains' walls are taken to scatter every phonon. The conductivity in grains includes 0.24 W/(m K) of tunnelling, which was calculated again with the walls' scattering added to the modes' widths. The values by axis within one grain include tunnelling.", "Tunnelling isn't calculated again for the mean values without four-phonon scattering and with one isotope of each element, but is held at 0.24 W/(m K).", "By the fitted force constants, the lowest optical mode at Γ is 46 cm⁻¹, with 69% of its kinetic energy on Cl, 20% on Na and 11% on Pd; and the lowest mode of the waves that double the cell, at X, is 28 cm⁻¹, moving the atoms mostly along c, with 54% of its kinetic energy on Cl, 30% on Pd and 16% on Na. Under 40 cm⁻¹ the fit can be off by tens of cm⁻¹, and can hide a weak instability. A mode can be low because its atoms are heavy, so these shares needn't show which atom is held most loosely.", "At 300 K its phonons are strongly damped. Heat then also shifts their frequencies, which is left out, and can change the value by a third or more.", "A separate calculation of its harmonic spectrum, by frozen waves, found no imaginary mode at its own wavevectors.", "The remaining notes are on the crystal's structure and ground state.", "Only estimates put some other structures of this formula higher, so one may still be lower. They rest on stored DFT results in ABINIT's r²SCAN, shifted by a fit to the scale of our DFT code's r²SCAN. Only the shift depends on structures that a learned potential relaxed."]}, "run_times": {"this_property": ["Drawing of randomly displaced supercells: 3 s on 4 vCPUs (AMD EPYC).", "Our DFT code, r²SCAN single point, 54 runs: from 21 s (84 atoms, 4 k-points) to 2.5 min (140 atoms, 2×2×2 k-mesh) on 16 vCPUs (Intel Xeon), summing to 49 min.", "Our DFT code, r²SCAN DFPT permittivity and Born charges with their ground state (28 atoms, 54 k-points, further k-points of its own for the field's response): 62 s on 16 vCPUs (Intel Xeon).", "phono3py and FourPhonon, phonon Boltzmann transport with three-phonon scattering and randomly sampled four-phonon processes, after a fit of force constants to given forces (28 atoms, 175 three-phonon q-points): 4.8 min on 16 vCPUs (AMD EPYC).", "Together these used 15 vCPU-hours."]}}